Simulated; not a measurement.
{"material": "amorphous SiO₂/largely crystalline HfO₂ with an oxide layer of Sm", "family": "dipole layers between amorphous silica and largely crystalline hafnia", "design": {"dopant": "Sm", "codopant": null, "share": 50}, "added_cations_1e14_per_cm2": {"Sm": 7.26}, "method": "Learned potentials made this structure. NEP89 quenched the two films, and PET-MAD relaxed them, and then, with every mass set to 25 u, melted the middle of the stack at 5000 K, held it at 3200 K for 4.5 ps, cooled it to 1400 K in 9 ps and then to 100 K, and relaxed it. r²SCAN in our DFT code at 500 eV (PAW, Γ point, dipole correction) then relaxed it for up to 12 steps, towards 0.12 eV/Å. Atoms tagged 0 stayed where the potentials put them, and those tagged 2 moved as one body. The undoped stacks' and crystalline oxides' values were calculated beforehand in our DFT code, with the same PAW files. A threshold shift is the vacuum step of a blank, which is the same stack with a layer of HfO₂, less this stack's. The learned potential is poor for open 4f shells, so it melted Y in place of Sm, and only the DFT relaxation tells the two apart. There Sm is trivalent, with its 4f electrons held in the core, so their levels are left out of the gap.", "check_against_measurements": "This method missed its check: for six elements, differences between mean shifts were 0.32 V off, where 0.25 was allowed and predicting no change gives 0.44. That supports a large change's direction, and not its size. The other quantities are unchecked. No measured shift was compared for Sm.", "limits": "There is no silicon channel, gate metal or fixed charge, and the layer was put at the interface by hand. The potentials have no explicit long-range electrostatics. PET-MAD's energies favour large dipoles more than r²SCAN's do, so it probably exaggerates differences between layers. The slab's free faces can set its gap. The melt's height is fixed by an assumed volume for each oxide, which the added thickness mostly repeats.", "note": "This is one small glass. Its step scatters from glass to glass by 0.6 to 1.2 V, depending on the layer, so only the mean of many is a prediction. A state's shares are as our DFT code divides it among the atoms, and another division would give other shares.", "caution": "Some of these results are doubtful; see the notes after them.", "zero_of_the_shifts": "The blank only adds HfO₂ to HfO₂, which should shift nothing, yet its vacuum step lies 0.26 ± 0.05 V from that of the stack with no layer, for an unknown cause. So the zero of these shifts is unsure by about that much, and those from the blank were mostly more negative than the measured ones.", "threshold_shift_of_all_cells_V": {"mean": -0.612, "standard_error": 0.08, "cells": 127, "mean_from_the_stack_with_no_layer": -0.344}, "r2SCAN": {"vacuum_step_hafnia_less_silica_eV": -2.547, "slab_gap_eV": 3.592, "highest_filled_state_shares": {"O": 0.96, "Si": 0.02, "Hf": 0.0, "Sm": 0.02}, "lowest_empty_state_shares": {"O": 0.4, "Si": 0.0, "Hf": 0.6, "Sm": 0.0}, "threshold_shift_V": 1.402, "largest_force_left_eV_per_angstrom": 0.053, "dopants": {"Sm": {"effective_coordination_number": 5.4, "oxygen_bond_angstrom": 2.314, "share_of_its_oxygens_on_Si": 0.45, "share_of_its_oxygens_on_Hf": 0.65}}, "Si_O_Si_bridges": 41, "oxygens_on_one_Si": 14, "O_O_bonds": 0}, "structure_from_the_learned_potentials": {"cell_angstrom": [10.5, 10.5, 29.0], "elements": "O O O O O O O O O Si O O Si Si O Si Si Si O O O O O O O Si O O O O O Si O O O O O O O O O O Si Si Si O Si O O O Si O O O Si Si O O Si Si Si O Si O Si Si O O Si O Si Si O Hf O O Hf Hf Hf O O Hf Hf O O O O Hf O O O O Hf Hf Hf Hf Hf O O O O Hf Hf O O O Hf O Hf O O O Hf Hf O O Hf O O Hf O Hf O O O Hf Hf O O O O O O Hf O O O O O O O O O O O O O O Sm Sm O O O O O O Sm Sm O Sm Sm O Sm Sm", "tags": "01101110110101000101001000100111001000011100110111111101000100000100111121112212122111121122111111222112222212221121222222121221111122122212111111111111111111111111", "positions_angstrom": [[2.528, 2.356, 7.648], [2.606, 8.053, 10.86], [5.017, 10.46, 12.354], [9.384, 2.866, 5.375], [9.378, 3.181, 12.246], [0.464, 5.308, 11.876], [7.138, 5.186, 16.087], [5.701, 1.542, 8.033], [4.03, 2.108, 9.999], [2.392, 8.649, 9.35], [9.777, 0.232, 5.645], [9.782, 8.453, 10.589], [1.121, 2.605, 8.422], [9.523, 2.54, 13.821], [4.651, 5.591, 5.105], [5.046, 5.304, 8.26], [5.757, 1.38, 6.42], [10.114, 9.712, 9.614], [10.267, 6.33, 7.461], [1.43, 2.419, 10.004], [6.161, 8.542, 7.763], [0.676, 4.146, 8.265], [5.774, 3.16, 14.657], [8.3, 8.687, 6.093], [2.06, 7.514, 8.246], [2.782, 2.344, 6.029], [2.558, 0.862, 11.729], [6.246, 7.569, 5.32], [6.214, 5.723, 7.228], [0.412, 2.17, 14.513], [1.25, 9.769, 9.361], [1.106, 5.821, 13.265], [2.756, 3.814, 5.342], [6.211, 10.37, 5.946], [6.633, 2.069, 10.43], [10.495, 1.789, 7.581], [9.468, 9.701, 8.099], [2.093, 6.323, 5.936], [4.251, 1.66, 5.807], [3.85, 9.17, 8.876], [9.581, 0.537, 10.339], [5.961, 8.851, 10.305], [6.706, 8.83, 6.266], [8.045, 3.649, 5.962], [3.177, 7.969, 12.359], [3.026, 3.405, 12.114], [3.29, 5.213, 5.924], [8.741, 1.053, 13.68], [1.602, 4.774, 14.356], [4.85, 6.679, 9.148], [2.756, 2.311, 10.97], [5.528, 4.047, 9.116], [3.341, 2.677, 16.415], [7.317, 9.305, 12.366], [1.117, 7.121, 6.975], [3.484, 0.268, 12.884], [1.428, 1.684, 5.381], [7.371, 4.934, 5.133], [9.78, 4.975, 8.227], [9.465, 4.729, 11.47], [6.162, 5.963, 5.622], [6.855, 2.518, 5.985], [9.676, 9.382, 6.529], [8.59, 4.231, 7.402], [10.389, 1.69, 5.949], [5.198, 8.273, 9.0], [3.717, 4.89, 7.454], [0.492, 8.458, 6.283], [5.788, 9.077, 11.895], [9.328, 4.875, 9.837], [5.482, 2.434, 9.393], [7.069, 3.669, 15.496], [3.519, 9.138, 23.895], [3.579, 4.322, 17.763], [0.051, 0.284, 20.227], [2.031, 5.739, 18.154], [1.77, 2.737, 23.464], [1.771, 7.986, 23.462], [0.27, 4.522, 18.452], [7.022, 6.697, 23.831], [4.924, 3.225, 18.815], [3.519, 5.322, 22.364], [5.27, 7.985, 23.463], [1.577, 0.452, 18.128], [6.992, 0.26, 20.224], [8.522, 8.285, 14.633], [6.948, 5.496, 20.219], [0.024, 0.072, 22.364], [1.816, 8.322, 17.899], [10.184, 2.707, 19.213], [0.018, 3.888, 23.888], [5.269, 9.452, 22.075], [1.595, 1.628, 19.738], [5.431, 1.613, 19.8], [5.184, 6.95, 19.72], [0.004, 9.441, 18.247], [6.82, 4.347, 18.407], [7.078, 7.957, 19.79], [0.021, 6.698, 23.831], [3.522, 1.448, 23.837], [1.771, 4.201, 22.073], [8.7, 10.116, 15.174], [3.529, 9.614, 18.295], [8.773, 9.456, 22.071], [1.772, 1.475, 21.883], [8.774, 6.727, 21.876], [8.77, 2.735, 23.457], [0.021, 9.14, 23.888], [8.746, 1.428, 19.783], [7.018, 3.886, 23.884], [5.267, 1.473, 21.877], [7.022, 1.446, 23.828], [8.732, 6.859, 19.7], [1.901, 7.037, 19.768], [5.27, 6.724, 21.879], [5.058, 8.318, 18.112], [5.269, 2.736, 23.458], [8.77, 4.205, 22.069], [8.776, 1.476, 21.875], [0.02, 5.321, 22.362], [1.773, 6.723, 21.879], [7.021, 0.07, 22.362], [8.853, 0.184, 18.245], [3.52, 3.889, 23.89], [7.242, 2.759, 19.664], [7.019, 5.322, 22.362], [3.52, 0.071, 22.368], [0.135, 5.54, 20.164], [3.453, 8.268, 20.007], [2.026, 3.318, 18.769], [3.521, 5.684, 20.257], [3.466, 0.656, 20.06], [1.773, 9.45, 22.071], [8.772, 7.988, 23.459], [6.987, 10.363, 16.047], [3.52, 6.696, 23.834], [0.021, 1.447, 23.834], [5.268, 4.203, 22.068], [10.483, 8.048, 19.78], [7.021, 9.138, 23.888], [0.106, 5.374, 16.618], [8.522, 3.443, 14.755], [8.713, 5.25, 18.368], [5.261, 5.606, 18.186], [8.909, 7.992, 17.709], [5.259, 0.478, 18.176], [0.087, 6.834, 14.057], [4.816, 7.858, 12.42], [1.884, 6.494, 15.999], [6.965, 9.454, 18.184], [10.455, 10.009, 16.157], [3.53, 1.245, 14.185], [2.82, 9.303, 13.252], [6.92, 2.818, 16.903], [3.502, 10.189, 16.379], [3.593, 5.275, 15.992], [3.521, 3.686, 14.224], [8.994, 7.718, 12.426], [2.509, 6.702, 13.09], [5.162, 1.24, 16.03], [1.797, 0.986, 15.851], [8.403, 5.705, 12.164], [8.878, 6.492, 15.976], [7.982, 0.977, 11.511]]}, "structure_after_r2SCAN": {"cell_angstrom": [10.5, 10.5, 29.0], "elements": "O O O O O O O O O Si O O Si Si O Si Si Si O O O O O O O Si O O O O O Si O O O O O O O O O O Si Si Si O Si O O O Si O O O Si Si O O Si Si Si O Si O Si Si O O Si O Si Si O Hf O O Hf Hf Hf O O Hf Hf O O O O Hf O O O O Hf Hf Hf Hf Hf O O O O Hf Hf O O O Hf O Hf O O O Hf Hf O O Hf O O Hf O Hf O O O Hf Hf O O O O O O Hf O O O O O O O O O O O O O O Sm Sm O O O O O O Sm Sm O Sm Sm O Sm Sm", "tags": "01101110110101000101001000100111001000011100110111111101000100000100111121112212122111121122111111222112222212221121222222121221111122122212111111111111111111111111", "positions_angstrom": [[2.528, 2.356, 7.648], [2.582, 8.05, 10.826], [4.98, 10.428, 12.256], [9.384, 2.866, 5.375], [9.382, 3.183, 12.152], [0.385, 5.385, 11.783], [7.001, 5.145, 16.025], [5.701, 1.542, 8.033], [3.99, 2.033, 9.938], [2.408, 8.664, 9.317], [9.777, 0.232, 5.645], [9.856, 8.493, 10.495], [1.121, 2.605, 8.422], [9.478, 2.596, 13.723], [4.651, 5.591, 5.105], [5.046, 5.304, 8.26], [5.757, 1.38, 6.42], [10.185, 9.772, 9.561], [10.267, 6.33, 7.461], [1.372, 2.388, 9.99], [6.161, 8.542, 7.763], [0.676, 4.146, 8.265], [5.856, 3.126, 14.472], [8.3, 8.687, 6.093], [2.06, 7.514, 8.246], [2.782, 2.344, 6.029], [2.505, 0.821, 11.661], [6.246, 7.569, 5.32], [6.214, 5.723, 7.228], [0.354, 2.185, 14.394], [1.312, 9.825, 9.291], [1.098, 5.8, 13.167], [2.756, 3.814, 5.342], [6.211, 10.37, 5.946], [6.57, 2.145, 10.442], [10.495, 1.789, 7.581], [9.468, 9.701, 8.099], [2.093, 6.323, 5.936], [4.251, 1.66, 5.807], [3.882, 9.172, 8.895], [9.665, 0.597, 10.283], [6.017, 8.811, 10.295], [6.706, 8.83, 6.266], [8.045, 3.649, 5.962], [3.174, 7.94, 12.305], [2.965, 3.414, 11.966], [3.29, 5.213, 5.924], [8.636, 1.149, 13.652], [1.541, 4.722, 14.231], [4.853, 6.672, 9.16], [2.718, 2.264, 10.892], [5.482, 4.048, 9.126], [3.355, 2.731, 16.261], [7.281, 9.287, 12.397], [1.117, 7.121, 6.975], [3.455, 0.232, 12.788], [1.428, 1.684, 5.381], [7.371, 4.934, 5.133], [9.78, 4.975, 8.227], [9.408, 4.714, 11.416], [6.162, 5.963, 5.622], [6.855, 2.518, 5.985], [9.676, 9.382, 6.529], [8.59, 4.231, 7.402], [10.389, 1.69, 5.949], [5.214, 8.254, 8.996], [3.717, 4.89, 7.454], [0.492, 8.458, 6.283], [5.78, 9.046, 11.87], [9.274, 4.896, 9.803], [5.436, 2.437, 9.371], [7.082, 3.654, 15.373], [3.48, 9.172, 23.722], [3.549, 4.357, 17.59], [0.011, 0.313, 20.066], [2.008, 5.766, 18.028], [1.73, 2.772, 23.292], [1.731, 8.02, 23.29], [0.263, 4.536, 18.289], [6.982, 6.731, 23.658], [4.913, 3.226, 18.596], [3.48, 5.356, 22.192], [5.231, 8.02, 23.29], [1.574, 0.448, 18.009], [6.97, 0.287, 20.054], [8.57, 8.308, 14.525], [6.923, 5.479, 20.044], [-0.016, 0.107, 22.191], [1.774, 8.341, 17.788], [10.17, 2.727, 19.053], [-0.022, 3.922, 23.716], [5.229, 9.487, 21.902], [1.56, 1.656, 19.578], [5.405, 1.64, 19.625], [5.141, 6.951, 19.561], [-0.02, 9.459, 18.121], [6.789, 4.361, 18.231], [7.037, 7.924, 19.677], [-0.019, 6.733, 23.658], [3.482, 1.482, 23.664], [1.731, 4.236, 21.9], [8.718, 10.13, 15.048], [3.496, 9.635, 18.167], [8.733, 9.491, 21.898], [1.733, 1.509, 21.71], [8.734, 6.762, 21.704], [8.73, 2.77, 23.285], [-0.018, 9.174, 23.716], [8.718, 1.463, 19.6], [6.978, 3.92, 23.711], [5.227, 1.508, 21.704], [6.982, 1.481, 23.655], [8.714, 6.86, 19.527], [1.858, 7.069, 19.616], [5.23, 6.759, 21.707], [4.981, 8.29, 17.964], [5.229, 2.77, 23.285], [8.73, 4.239, 21.897], [8.736, 1.511, 21.702], [-0.02, 5.356, 22.19], [1.733, 6.758, 21.707], [6.981, 0.104, 22.189], [8.864, 0.248, 18.046], [3.481, 3.923, 23.718], [7.21, 2.77, 19.482], [6.98, 5.356, 22.19], [3.481, 0.105, 22.196], [0.092, 5.562, 20.0], [3.413, 8.289, 19.879], [2.002, 3.322, 18.584], [3.483, 5.689, 20.104], [3.434, 0.686, 19.925], [1.734, 9.484, 21.898], [8.732, 8.023, 23.286], [6.987, 10.286, 15.87], [3.48, 6.731, 23.662], [-0.019, 1.481, 23.662], [5.228, 4.237, 21.896], [10.452, 8.077, 19.669], [6.981, 9.172, 23.715], [0.141, 5.35, 16.467], [8.562, 3.61, 14.644], [8.697, 5.264, 18.182], [5.221, 5.619, 18.042], [8.91, 7.983, 17.615], [5.202, 0.477, 18.035], [0.131, 6.852, 13.972], [4.81, 7.832, 12.388], [1.889, 6.664, 15.849], [6.946, 9.432, 18.028], [10.461, 9.957, 16.036], [3.525, 1.241, 14.054], [2.807, 9.27, 13.202], [7.001, 2.762, 16.75], [3.481, 10.114, 16.24], [3.598, 5.356, 15.85], [3.579, 3.752, 14.051], [9.017, 7.677, 12.306], [2.534, 6.643, 13.016], [5.188, 1.209, 15.827], [1.77, 1.022, 15.714], [8.316, 5.627, 12.15], [8.84, 6.416, 15.803], [7.944, 0.93, 11.425]]}, "notes_on_the_results": {"known_limit": "Where our DFT code holds a lanthanide's 4f shell in the core, it uses pslibrary's PAW files with an added f projector. That projector was set by agreement with VASP, so a repeat in VASP isn't wholly independent. "}, "run_times": ["melt and quench of 2 cells with the learned potential PET-MAD, 64 runs (164 atoms): 2,172 to 5,386 s each on 4 vCPUs (AMD EPYC, Intel Xeon).", "r²SCAN relaxation in our DFT code, 128 runs (164 atoms): 154 to 1,190 s each on 16 vCPUs (AMD EPYC, Intel Xeon).", "HSE06 single point in our DFT code, 4 runs (164 atoms): 457 to 624 s each on 16 vCPUs (AMD EPYC)."]}